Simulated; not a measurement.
{"formula": "Zr3AgZn2", "space_group": "P4/mmm", "property": "optical response and colour of a metal", "method": {"name": "r²SCAN", "program": "dft", "known_error": "In our tests on 21 metals, its reflectance near 633 nm missed the measured one by 4 percentage points in the median, but by 19 to 28 in copper, TiN and AuAl₂, and in an earlier test by 38 in VN."}, "notes": ["The spectrum is that of independent particles, without local fields or spin–orbit coupling. The free electrons' damping isn't calculated, but taken as 0.1 eV. The transitions between bands are smeared by 0.1 eV, and their lifetimes, which would smooth peaks and dips, are left out.", "A reflectance is a flat surface's at normal incidence, and the colour is that of its mirror reflection in daylight. They and ε are means over polarisations. The film is free-standing and has that mean ε, and the sunlight is AM1.5G. The sphere is far smaller than the wavelength, and a value for a range is a mean over photon energy.", "The lowest plasmon is taken as the first energy at which ε₁ rises through zero with an ε₂ under 2, or under 5 if that zero is sharp. The strongest peak of energy loss can lie far higher. Over 8 eV ε₁ often grazes zero, so the plasmon can be many eV wide, and another zero could have counted. Its energy hasn't been tested against measurement."], "values": {"unscreened_plasma_energy_of_free_electrons_eV": 3.22, "least_unscreened_plasma_energy_over_polarisations_eV": 2.88, "polarisation_of_plasmon_and_onset": "across c", "lowest_plasmon_eV": 14.01, "interband_onset_eV": null, "reflectance_percent": {"450 nm": 50, "550 nm": 55, "633 nm": 59, "650 nm": 59}, "permittivity_at_633_nm": {"ε1": -2.7, "ε2": 23}, "interband_ε2": {"0.5 eV": 52, "0.75 eV": 39, "1 eV": 38, "1.25 eV": 30, "1.5 eV": 22, "2 eV": 22, "3 eV": 12, "5 eV": 6.7}, "plasmonic_quality_−ε1/ε2_at_633_nm": 0.12, "colour_CIELAB": {"L*": 79, "a*": 1, "b*": 5, "C*": 5}, "sunlight_absorbed_by_an_opaque_piece_percent": 43, "daylight_through_a_10_nm_film_percent": 24, "width_of_hyperbolic_range_eV": 0.0, "absorption_of_a_small_sphere_in_water_um2_per_um3": {"400 to 700 nm": 17, "700 to 1350 nm": 4.9}, "mean_interband_ε2_from_800_to_2500_nm": 35}, "structure": {"cell": {"a": 3.283, "c": 10.534}, "sites": [["Zr", "1a", 0, 0, 0], ["Zr", "2g", 0, 0, 0.3212], ["Ag", "1d", 0.5, 0.5, 0.5], ["Zn", "2h", 0.5, 0.5, 0.1623]], "relaxed_in": "r²SCAN", "starting_structure": "a calculated one from the Alexandria database"}, "ground_state": {"method": "r²SCAN", "program": "dft", "energy_above_hull_meV_per_atom": 56, "magnetic_order": "none"}, "notes_on_the_results": {"notes": ["The free electrons' plasma energy is 3.22 eV (3.4 across c and 2.9 along c). The plasmon is given for light polarised across c, where the crystal conducts best. That polarisation's ε₁ first rises through zero at 0.70 eV, but with an ε₂ of 39 that is too damped to count as a plasmon. The lowest zero that is sharp, or has little loss, is the plasmon at 14.01 eV.", "Up to 8 eV, the mean ε₂ of the transitions between bands has a local peak of 8.0 at 7.6 eV. For light polarised across c, the ε₂ of the transitions between bands is already over 1 at 0.3 eV, the lowest energy that is looked at, so no onset is given. A clear window, in which it stays under 1 just above the plasmon, is looked for only where the plasmon lies under 5 eV.", "At 633 nm, depending on the polarisation, it reflects 58% across c and 61% along c, a contrast of 2 points by the unrounded values.", "Between 0.5 and 5 eV, a small sphere of it in water absorbs with its most prominent peak at 4.10 eV, where its cross-section for each volume is 51 μm² per μm³ and ε is 0.02 + 5.7i for the polarisation that absorbs most. By 5 eV that cross-section has risen further, to 67. The sphere's plasmon needs ε₁ near −3.5 and a small ε₂.", "From 4.44 eV to 5.26 eV, ε₁ is negative for one polarisation and positive for another, and that is the widest of several such stretches. But to count as hyperbolic it has to be larger in size than ε₂ in both, and no such range is 0.05 eV wide. Within that stretch it comes nearest at 4.72 eV, where ε is −1.7 + 7.4i across c and 2.4 + 7.8i along c."]}, "run_times": {"this_property": ["r²SCAN single point with independent-particle optics (6 atoms, 512 k-points, 128-point k-mesh for the optics, 90 bands, k·p interpolation between the k-points): 51 s on 4 vCPUs (AMD EPYC)."]}}